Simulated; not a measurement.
{"formula": "SbSiTe3", "space_group": "R-3", "property": "point defect", "of": {"defect": "I on Te's site"}, "method": {"name": "DD-RSH-CAM supercell at one k-point, with the atoms held where r²SCAN+rVV10 left them after a search in PBEsol, and corrected for its size", "program": "VASP 6.6.1, with our DFT code for the band gap and the permittivities, our DFT code for the step to the valence-band top, and pydefect 0.10.1 for the correction", "known_error": "Seventeen donors' levels were 0.19 eV from measured ones on average, but the six deeper than 0.1 eV were 0.4 off and the worst 1.7. Any check of this hybrid's levels against measurement, here or in the notes, used r²SCAN's step from the supercell's highest filled level to the valence-band top. None was repeated with the hybrid's own step, which is used here. That step is calculated in our DFT code, and is taken to be the same in VASP."}, "notes": ["Charges from +1 to −1 were calculated, in a supercell of 50 atoms whose images lie 11.0 Å apart. There, at one mean-value k-point, away from Γ, VASP relaxed nine defect structures with PBEsol, and then, with r²SCAN+rVV10, the best at each charge that the defect held. A relaxation stops, often at its first step in the second functional, once it is predicted to gain under 4 meV more in the first or 8 meV in the second, and that gain is counted. One that runs out of steps may have up to 50 meV left. The size correction (after Kumagai and Oba) uses a static permittivity of 11 to 45 by axis.", "Only the nearest neighbours are listed, so longer bonds may be left out.", "The remaining notes are on the crystal's structure and ground state.", "Without spin–orbit coupling, a narrow gap in r²SCAN+rVV10 of a compound of Sb, Te, Hg or Tl can be too wide as well as too narrow.", "With spin–orbit coupling a gap in r²SCAN+rVV10 is usually too narrow, so it needn't be nearer the real one than the gap without."], "caution": "Some of these results are doubtful; see the notes after them.", "values": {"host_band_gap_eV": 0.88, "stable_charges": [1, -1], "further_charges_may_be_stable": true, "transition_levels": [{"charges": "+1/-1", "above_valence_band_eV": 0.77, "below_conduction_band_eV": 0.12}]}, "structure": {"cell": {"a": 7.204, "c": 21.642}, "sites": [["Sb", "6c", 0, 0, 0.1666], ["Si", "6c", 0, 0, 0.4468], ["Te", "18f", -0.0001, 0.3321, 0.5904]], "relaxed_in": "r²SCAN+rVV10", "starting_structure": "a calculated one from the Open Quantum Materials Database"}, "ground_state": {"method": "r²SCAN+rVV10", "program": "our DFT code", "energy_above_hull_meV_per_atom": 0, "magnetic_order": "none"}, "notes_on_the_results": {"notes": ["VASP then ran DD-RSH-CAM on four of the defect's structures and on the perfect cell, with the atoms held. Those are the states that were stable in r²SCAN or might become so, and the hybrid hasn't tested any other charge. The valence-band top is the perfect cell's highest level, moved by DD-RSH-CAM's own step from its k-point to the true top, and the gap of 0.9 eV is DD-RSH-CAM's by our DFT code. These values leave out spin–orbit coupling, which narrows the ground state's gap by 0.22 eV. The step from the perfect cell's highest filled level to the valence-band top is 0.35 eV, by two DD-RSH-CAM runs in our DFT code on r²SCAN+rVV10's structures: the perfect supercell at its one k-point, and the crystal's own cell on a k-mesh. Having only one k-point shifts that level, usually downwards through the exact exchange, and counting the step from it cancels that error. DD-RSH-CAM's share of exact exchange falls from 100% at short range to 6% at long range, which is the inverse of the crystal's electronic permittivity, and is half way between at 0.4 Å.", "As the Fermi level rises through the gap, the defect's charge goes from +1 to −1. (+1/−1) lies 0.77 eV above the valence-band top and 0.12 eV below the conduction-band bottom. It takes more than one electron at once (negative U), and there the charge 0 lies 0.11 eV higher by a hydrogen-like estimate.", "Counting from the valence-band top, the study from r²SCAN+rVV10's energies, in HSE06's gap of 0.9 eV, has (+1/0) at 0.83 eV; (0/−1) unsettled at 0.85 eV. That puts (+1/0) 0.09 eV below HSE06's conduction-band bottom. That study's energy at a charge of 0 isn't plain r²SCAN's, whose self-interaction tends to spread a carrier. The trapped electron's energy is taken from its orbital, as calculated in the same structure without that carrier. Not all of that study's levels are settled.", "At a charge of +1, it has 1 Si at 2.56 Å, where Te had 1 Si at 2.52 Å. At a charge of −1, it has 1 Si at 3.02 Å and 2 Sb at 3.03 to 3.19 Å, where Te had 1 Si at 2.52 Å and 2 Sb at 3.10 Å, and lies 0.6 Å off the site, and 2 Si atoms have moved 0.8 to 0.9 Å off their sites.", "A charge of 0 came out stable in r²SCAN, and here its energy is only an estimate, so the level that skips it may be false."]}, "run_times": {"this_property": ["Our DFT code, r²SCAN DFPT permittivity and Born charges with their ground state (10 atoms, 5×5×5 k-mesh, further k-points of its own for the field's response): 3.4 min on 4 vCPUs (AMD EPYC 9R45).", "Our DFT code, RPA@r²SCAN dielectric matrix at one q-point with its ground state (10 atoms, 4 k-points, 1,353 empty bands, 150 eV screening cutoff): 47 s on 16 vCPUs (Intel Xeon).", "Our DFT code, DD-RSH-CAM single point (10 atoms, 4×4×4 k-mesh): 79 s on 16 vCPUs (Intel Xeon 6975P-C).", "Our DFT code, DD-RSH-CAM's screened stand-in single point with band energies (10 atoms, 4×4×4 k-mesh, bands at 2 k-points): 75 s on 16 vCPUs (AMD EPYC).", "Our DFT code, r²SCAN single point, 2 runs (10 atoms): 11 s (32 k-points) and 14 s (5×5×5 k-mesh) on 4 vCPUs (Intel Xeon).", "Our DFT code, r²SCAN single point with band energies, 5 runs (10 atoms): from 12 s (4×4×4 k-mesh, bands at 4 k-points) to 41 s (81 k-points, bands at 90 k-points) on 4 vCPUs (Intel Xeon), summing to 1.7 min.", "Our DFT code, HSE06 single point with band energies (10 atoms, 4×4×4 k-mesh, bands at 2 k-points): 79 s on 16 vCPUs (AMD EPYC).", "Our DFT code, r²SCAN DFPT Γ-point phonons, permittivity and Born charges with their ground state (10 atoms, 5×5×5 k-mesh, further k-points of its own for the field's response): 8.8 min on 4 vCPUs (Intel Xeon 6975P-C).", "pydefect, finite-size charge corrections, 24 runs: 2 to 6 s each on 4 vCPUs (AMD EPYC), summing to 67 s.", "Our DFT code, DD-RSH-CAM single point of the perfect supercell for the step to the valence-band top (50 atoms, 1 k-point): 27 s on 16 vCPUs (Intel Xeon).", "Our DFT code, DD-RSH-CAM single point with band edges for the step to the valence-band top (10 atoms, 100 k-points): 37 s on 16 vCPUs (Intel Xeon).", "Its runs, timed or not, include those on the perfect crystal, and the semilocal search for the defect's structures."]}}